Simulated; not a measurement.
{"formula": "AgMg2InTe4", "space_group": "I-42m", "property": "point defect", "of": {"defect": "interstitial H"}, "method": {"name": "HSE06 supercell at one k-point, with the atoms held where r²SCAN+rVV10 left them after a search in PBEsol, and corrected for its size", "program": "VASP 6.6.1, with our DFT code for the band gap and the permittivities, and pydefect 0.10.1 for the correction", "known_error": "Hydrogen's levels were 0.09 eV from measured ones on average in eight semiconductors."}, "notes": ["Charges from +1 to −1 were calculated, in a supercell of 48 atoms whose images lie 12.1 Å apart. There, at one mean-value k-point, away from Γ, VASP relaxed ten defect structures with PBEsol, and then, with r²SCAN+rVV10, the best at each charge that the defect held. A relaxation stops, often at its first step in the second functional, once it is predicted to gain under 4 meV more in the first or 8 meV in the second, and that gain is counted. One that runs out of steps may have up to 50 meV left. The size correction (after Kumagai and Oba) uses a static permittivity of 8.8 to 9.1 by axis.", "Only its likeliest places were calculated, so a lower one may have been missed. Only the nearest neighbours are listed, so longer bonds may be left out.", "The remaining notes are on the crystal's structure and ground state.", "r²SCAN+rVV10 puts Cu's and Ag's filled d levels too high, so such a compound's gap is typically 0.6 to 1.1 eV too narrow, and can close.", "With spin–orbit coupling a gap in r²SCAN+rVV10 is usually too narrow, so it needn't be nearer the real one than the gap without."], "values": {"host_band_gap_eV": 2.06, "stable_charges": [1, -1], "transition_levels": [{"charges": "+1/-1", "above_valence_band_eV": 1.29, "below_conduction_band_eV": 0.77}]}, "structure": {"cell": {"a": 6.484, "c": 12.718}, "sites": [["Ag", "2a", 0, 0, 0], ["Mg", "4d", 0, 0.5, 0.25], ["In", "2b", 0, 0, 0.5], ["Te", "8i", 0.2496, 0.2496, 0.1259]], "relaxed_in": "r²SCAN+rVV10", "starting_structure": "a calculated one from the Alexandria database"}, "ground_state": {"method": "r²SCAN+rVV10", "program": "our DFT code", "energy_above_hull_meV_per_atom": 9, "magnetic_order": "none"}, "notes_on_the_results": {"notes": ["VASP then ran HSE06 on four of the defect's structures and on the perfect cell, with the atoms held. Those are the states that were stable in r²SCAN or might become so, and the hybrid hasn't tested any other charge. The valence-band top is the perfect cell's highest level, moved by r²SCAN's step from its k-point to the true top, and the gap of 2.1 eV is HSE06's by our DFT code. These values leave out spin–orbit coupling, which narrows the ground state's gap by 0.22 eV.", "As the Fermi level rises through the gap, the defect's charge goes from +1 to −1. (+1/−1) lies 1.29 eV above the valence-band top and 0.77 eV below the conduction-band bottom. It takes more than one electron at once (negative U), and there the charge 0 lies 0.74 eV higher by a hydrogen-like estimate.", "Counting from the valence-band top, the study from r²SCAN+rVV10's energies, in the same gap, has (+1/−1) at 1.18 eV.", "At a charge of +1, it has 1 Te at 1.74 Å and 1 Ag at 1.95 Å. At a charge of −1, it has 2 Mg at 2.07 Å and 1 In at 2.18 Å."]}, "run_times": {"this_property": ["Our DFT code, r²SCAN single point, 2 runs (8 atoms): 8 s (32 k-points) and 9 s (147 k-points) on 4 vCPUs.", "Our DFT code, r²SCAN single point with band energies, 3 runs (8 atoms): from 5 s (32 k-points, bands at 3 k-points) to 9 s (32 k-points, bands at 39 k-points) on 4 vCPUs, summing to 22 s.", "Our DFT code, HSE06 single point with band energies (8 atoms, 32 k-points, bands at 1 k-point): 38 s on 16 vCPUs (AMD EPYC).", "Our DFT code, r²SCAN DFPT Γ-point phonons, permittivity and Born charges with their ground state (8 atoms, 75 k-points, 7×7×7 k-mesh for the density and further k-points of its own for the field's response): 67 s on 16 vCPUs (AMD EPYC).", "pydefect, finite-size charge corrections, 18 runs: 2 to 3 s each on 4 vCPUs, summing to 39 s.", "Its runs, timed or not, include those on the perfect crystal, and the semilocal search for the defect's structures."]}}